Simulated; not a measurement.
{"material": "amorphous SiO₂/largely crystalline HfO₂ with an oxide layer of 75% Cs and 25% Pb", "family": "dipole layers between amorphous silica and largely crystalline hafnia", "design": {"dopant": "Cs", "codopant": "Pb", "share": 25}, "added_cations_1e14_per_cm2": {"Cs": 5.44, "Pb": 1.81}, "method": "Learned potentials made this structure. NEP89 quenched the two films, and PET-MAD relaxed them, and then, with every mass set to 25 u, melted the middle of the stack at 5000 K, held it at 3200 K for 4.5 ps, cooled it to 1400 K in 9 ps and then to 100 K, and relaxed it. r²SCAN at 500 eV (PAW, Γ point, dipole correction) then relaxed it for up to 12 steps, towards 0.12 eV/Å. Atoms tagged 0 stayed where the potentials put them, and those tagged 2 moved as one body. The undoped stacks' and crystalline oxides' values were calculated beforehand in the DFT code, with the same PAW files. A threshold shift is the vacuum step of a blank, which is the same stack with a layer of HfO₂, less this stack's.", "check_against_measurements": "This method missed its check: for six elements, differences between mean shifts were 0.32 V off, where 0.25 was allowed and predicting no change gives 0.44. That supports a large change's direction, and not its size. The other quantities are unchecked. No measured shift was compared for Cs. No measured shift was compared for Pb.", "limits": "There is no silicon channel, gate metal or fixed charge, and the layer was put at the interface by hand. The potentials have no explicit long-range electrostatics. PET-MAD's energies favour large dipoles more than r²SCAN's do, so it probably exaggerates differences between layers. The slab's free faces can set its gap. The melt's height is fixed by an assumed volume for each oxide, which the added thickness mostly repeats.", "note": "This is one small glass. Its step scatters from glass to glass by 0.6 to 1.2 V, depending on the layer, so only the mean of many is a prediction. A state's shares are as the DFT code divides it among the atoms, and another division would give other shares.", "zero_of_the_shifts": "The blank only adds HfO₂ to HfO₂, which should shift nothing, yet its vacuum step lies 0.26 ± 0.05 V from that of the stack with no layer, for an unknown cause. So the zero of these shifts is unsure by about that much, and those from the blank were mostly more negative than the measured ones.", "threshold_shift_of_all_cells_V": {"mean": -2.036, "standard_error": 0.105, "cells": 127, "mean_from_the_stack_with_no_layer": -1.767}, "r2SCAN": {"vacuum_step_hafnia_less_silica_eV": -0.849, "slab_gap_eV": 3.628, "highest_filled_state_shares": {"O": 0.7, "Si": 0.02, "Hf": 0.03, "Cs": 0.02, "Pb": 0.23}, "lowest_empty_state_shares": {"O": 0.46, "Si": 0.0, "Hf": 0.26, "Cs": 0.02, "Pb": 0.26}, "threshold_shift_V": -0.743, "largest_force_left_eV_per_angstrom": 0.069, "dopants": {"Cs": {"effective_coordination_number": 5.74, "oxygen_bond_angstrom": 3.12, "share_of_its_oxygens_on_Si": 0.5, "share_of_its_oxygens_on_Hf": 0.62}, "Pb": {"effective_coordination_number": 3.78, "oxygen_bond_angstrom": 2.37, "share_of_its_oxygens_on_Si": 0.12, "share_of_its_oxygens_on_Hf": 0.88}}, "Si_O_Si_bridges": 45, "oxygens_on_one_Si": 6, "O_O_bonds": 0}, "structure_from_the_learned_potentials": {"cell_angstrom": [10.5, 10.5, 30.0], "elements": "O O O Si O Si O Si O O O Si Si O Si O Si O O Si O O O Si Si O O O Si Si O Si O Si O Si O Si O Si O O Si O Si O O O O Si O O O O O O O O O O Si O Si O Si O O O O O Si O O O O O Hf O Hf Hf Hf Hf O O O O Hf O O Hf O O Hf O O Hf O O Hf O O O Hf O O O O Hf O Hf Hf O O O Hf O Hf O Hf O Hf O O Hf O O O O O O O O O O Hf Hf O Hf O Hf O O Hf O Cs Cs Pb O O Cs Pb O Cs O Cs Cs O", "tags": "0001011001011100000101101101110001101010100110110100101011000011010100011111211122112121222222122211211121212212221112121112222121121121221221121111111111111", "positions_angstrom": [[5.747, 2.725, 7.586], [1.735, 3.892, 5.617], [0.318, 4.396, 7.764], [6.257, 3.094, 9.114], [6.294, 5.914, 7.446], [5.106, 3.915, 11.768], [0.749, 4.257, 10.539], [0.259, 4.372, 6.136], [9.318, 0.576, 5.356], [9.202, 4.352, 12.446], [5.131, 6.697, 5.35], [9.482, 9.574, 10.413], [0.335, 5.157, 9.202], [8.38, 3.894, 17.386], [8.843, 1.992, 6.016], [10.344, 5.91, 5.733], [7.461, 5.685, 8.548], [9.013, 8.357, 5.995], [1.593, 8.544, 7.72], [6.91, 8.077, 10.324], [6.5, 4.325, 5.395], [5.54, 8.822, 9.844], [9.21, 9.622, 12.016], [5.953, 2.95, 5.997], [1.5, 8.009, 9.225], [7.089, 8.054, 11.945], [3.918, 0.04, 8.582], [9.502, 5.694, 10.044], [10.205, 5.238, 11.517], [4.208, 8.928, 8.954], [9.634, 3.344, 5.526], [9.035, 6.769, 6.197], [1.346, 0.962, 8.388], [7.23, 4.046, 16.216], [7.782, 2.224, 12.543], [6.416, 5.857, 5.817], [0.335, 8.711, 10.106], [2.049, 9.017, 6.237], [6.769, 1.814, 10.005], [10.226, 0.905, 8.419], [6.944, 6.561, 9.803], [4.352, 7.884, 7.689], [3.193, 3.701, 6.345], [1.353, 6.416, 9.092], [7.83, 3.764, 13.065], [0.735, 9.336, 5.38], [2.937, 8.439, 9.887], [6.519, 4.502, 12.439], [9.304, 1.963, 7.585], [6.614, 1.55, 11.623], [8.743, 6.346, 7.77], [9.842, 10.011, 7.692], [7.948, 3.881, 14.695], [4.4, 3.028, 5.432], [8.17, 8.933, 9.72], [3.531, 5.275, 6.826], [5.208, 3.888, 10.089], [3.808, 4.528, 12.373], [7.236, 1.981, 5.681], [2.794, 10.474, 6.344], [9.833, 9.723, 6.092], [7.792, 6.409, 5.242], [7.687, 9.41, 12.697], [6.685, 5.58, 16.293], [3.943, 6.858, 6.452], [9.778, 0.634, 9.957], [7.516, 4.09, 8.865], [0.375, 6.337, 12.392], [2.828, 7.73, 5.639], [3.059, 2.506, 7.467], [2.815, 0.906, 7.697], [5.21, 2.253, 12.074], [2.802, 3.961, 18.801], [5.212, 3.33, 20.969], [6.96, 7.892, 18.385], [1.527, 9.783, 16.897], [0.545, 5.581, 24.328], [4.339, 7.409, 16.621], [5.656, 6.537, 17.781], [0.747, 6.806, 20.439], [2.296, 8.246, 23.223], [7.544, 5.582, 24.328], [10.249, 5.08, 19.437], [7.434, 5.68, 19.899], [7.545, 6.834, 22.744], [5.821, 8.202, 21.119], [9.294, 8.245, 23.226], [9.634, 3.016, 20.89], [7.542, 4.11, 22.94], [5.791, 2.994, 23.23], [0.543, 9.36, 22.94], [9.292, 4.434, 24.755], [7.545, 0.33, 24.334], [7.542, 1.583, 22.752], [5.376, 0.168, 20.718], [0.544, 0.329, 24.334], [5.798, 9.682, 24.755], [2.294, 4.432, 24.757], [4.006, 4.941, 20.141], [2.064, 5.301, 20.795], [7.547, 9.363, 22.936], [3.664, 9.331, 18.36], [7.567, 7.691, 20.28], [1.211, 7.355, 18.613], [5.789, 1.626, 24.706], [4.264, 1.653, 18.623], [2.292, 6.874, 24.695], [1.043, 3.582, 19.947], [5.794, 6.877, 24.697], [4.043, 5.582, 24.326], [2.374, 7.992, 17.159], [4.04, 4.108, 22.938], [9.292, 9.681, 24.758], [9.295, 1.624, 24.706], [8.387, 4.034, 19.442], [9.495, 7.772, 21.003], [2.497, 0.654, 17.996], [2.291, 1.622, 24.708], [4.221, 3.274, 17.198], [5.791, 4.436, 24.752], [4.057, 1.696, 20.589], [2.241, 8.161, 21.09], [1.84, 7.108, 15.492], [2.292, 2.991, 23.232], [0.544, 6.833, 22.742], [4.044, 6.834, 22.742], [2.296, 9.68, 24.753], [3.555, 4.546, 15.899], [9.296, 6.875, 24.7], [5.196, 4.665, 18.478], [2.683, 0.15, 20.287], [0.544, 1.582, 22.75], [4.272, 6.852, 19.49], [2.928, 1.836, 16.486], [9.292, 2.994, 23.231], [3.989, 8.843, 20.268], [4.041, 1.583, 22.75], [5.797, 8.246, 23.223], [2.349, 2.709, 21.191], [4.046, 0.329, 24.333], [4.048, 9.362, 22.939], [6.065, 2.93, 16.359], [7.247, 0.786, 20.753], [0.544, 4.109, 22.94], [1.695, 8.662, 12.917], [8.993, 0.026, 17.242], [0.464, 0.299, 20.751], [6.657, 0.006, 12.015], [7.473, 2.206, 19.496], [5.41, 10.348, 15.645], [3.794, 6.155, 14.546], [8.14, 9.784, 20.023], [2.132, 2.203, 11.86], [7.747, 9.379, 14.256], [0.743, 4.104, 16.166], [9.148, 6.928, 14.823], [0.971, 1.829, 18.819]]}, "structure_after_r2SCAN": {"cell_angstrom": [10.5, 10.5, 30.0], "elements": "O O O Si O Si O Si O O O Si Si O Si O Si O O Si O O O Si Si O O O Si Si O Si O Si O Si O Si O Si O O Si O Si O O O O Si O O O O O O O O O O Si O Si O Si O O O O O Si O O O O O Hf O Hf Hf Hf Hf O O O O Hf O O Hf O O Hf O O Hf O O Hf O O O Hf O O O O Hf O Hf Hf O O O Hf O Hf O Hf O Hf O O Hf O O O O O O O O O O Hf Hf O Hf O Hf O O Hf O Cs Cs Pb O O Cs Pb O Cs O Cs Cs O", "tags": "0001011001011100000101101101110001101010100110110100101011000011010100011111211122112121222222122211211121212212221112121112222121121121221221121111111111111", "positions_angstrom": [[5.747, 2.725, 7.586], [1.735, 3.892, 5.617], [0.318, 4.396, 7.764], [6.276, 3.066, 9.074], [6.294, 5.914, 7.446], [5.088, 3.809, 11.631], [0.813, 4.225, 10.516], [0.259, 4.372, 6.136], [9.318, 0.576, 5.356], [9.222, 4.306, 12.319], [5.131, 6.697, 5.35], [9.483, 9.546, 10.363], [0.409, 5.144, 9.2], [8.121, 3.64, 16.994], [8.843, 1.992, 6.016], [10.344, 5.91, 5.733], [7.461, 5.685, 8.548], [9.013, 8.357, 5.995], [1.593, 8.544, 7.72], [6.914, 8.058, 10.301], [6.5, 4.325, 5.395], [5.556, 8.81, 9.817], [9.188, 9.607, 11.961], [5.953, 2.95, 5.997], [1.525, 7.995, 9.225], [7.104, 8.008, 11.918], [3.918, 0.04, 8.582], [9.588, 5.719, 10.028], [10.275, 5.214, 11.484], [4.212, 8.932, 8.95], [9.634, 3.344, 5.526], [9.035, 6.769, 6.197], [1.346, 0.962, 8.388], [7.001, 3.8, 15.809], [7.843, 2.147, 12.263], [6.416, 5.857, 5.817], [0.337, 8.68, 10.09], [2.049, 9.017, 6.237], [6.741, 1.721, 9.871], [10.226, 0.905, 8.419], [6.947, 6.536, 9.807], [4.352, 7.884, 7.689], [3.193, 3.701, 6.345], [1.426, 6.402, 9.062], [7.837, 3.669, 12.817], [0.735, 9.336, 5.38], [2.949, 8.443, 9.884], [6.508, 4.409, 12.248], [9.304, 1.963, 7.585], [6.599, 1.456, 11.482], [8.743, 6.346, 7.77], [9.842, 10.011, 7.692], [7.914, 3.649, 14.431], [4.4, 3.028, 5.432], [8.169, 8.904, 9.676], [3.531, 5.275, 6.826], [5.174, 3.83, 9.98], [3.768, 4.401, 12.201], [7.236, 1.981, 5.681], [2.794, 10.474, 6.344], [9.833, 9.723, 6.092], [7.792, 6.409, 5.242], [7.681, 9.377, 12.642], [6.446, 5.321, 15.813], [3.943, 6.858, 6.452], [9.769, 0.612, 9.943], [7.516, 4.09, 8.865], [0.468, 6.254, 12.406], [2.828, 7.73, 5.639], [3.059, 2.506, 7.467], [2.815, 0.906, 7.697], [5.21, 2.164, 11.955], [2.503, 3.728, 18.164], [5.03, 3.015, 20.364], [6.728, 7.637, 17.763], [1.348, 9.502, 16.269], [0.332, 5.269, 23.707], [4.112, 7.16, 16.099], [5.397, 6.269, 17.263], [0.481, 6.523, 19.876], [2.083, 7.933, 22.603], [7.331, 5.27, 23.707], [9.958, 4.807, 18.938], [7.119, 5.452, 19.306], [7.333, 6.522, 22.124], [5.602, 7.925, 20.503], [9.081, 7.933, 22.606], [9.378, 2.716, 20.352], [7.33, 3.798, 22.32], [5.579, 2.682, 22.61], [0.331, 9.048, 22.32], [9.08, 4.122, 24.135], [7.333, 0.017, 23.713], [7.329, 1.271, 22.132], [5.15, -0.12, 20.065], [0.332, 0.016, 23.714], [5.586, 9.37, 24.135], [2.082, 4.12, 24.137], [3.735, 4.656, 19.558], [1.807, 5.018, 20.197], [7.334, 9.051, 22.316], [3.438, 9.102, 17.819], [7.342, 7.461, 19.653], [0.876, 7.125, 18.066], [5.576, 1.314, 24.086], [3.984, 1.411, 17.993], [2.08, 6.562, 24.075], [0.791, 3.31, 19.37], [5.581, 6.565, 24.077], [3.83, 5.269, 23.706], [2.156, 7.716, 16.699], [3.828, 3.796, 22.317], [9.079, 9.368, 24.138], [9.083, 1.312, 24.086], [8.091, 3.778, 19.002], [9.252, 7.514, 20.419], [2.237, 0.416, 17.386], [2.079, 1.31, 24.088], [3.93, 3.049, 16.572], [5.579, 4.124, 24.132], [3.842, 1.416, 19.97], [1.998, 7.881, 20.49], [1.541, 6.778, 15.131], [2.079, 2.679, 22.612], [0.331, 6.521, 22.122], [3.832, 6.522, 22.122], [2.084, 9.367, 24.133], [3.313, 4.303, 15.243], [9.084, 6.563, 24.079], [4.904, 4.374, 17.906], [2.443, -0.114, 19.724], [0.331, 1.269, 22.13], [3.986, 6.579, 18.916], [2.632, 1.589, 15.853], [9.079, 2.682, 22.611], [3.755, 8.585, 19.715], [3.828, 1.27, 22.13], [5.584, 7.933, 22.603], [2.162, 2.469, 20.56], [3.834, 0.017, 23.713], [3.836, 9.049, 22.319], [5.831, 2.685, 15.836], [7.029, 0.479, 20.153], [0.331, 3.796, 22.32], [1.343, 8.82, 13.12], [8.774, 0.37, 16.618], [0.217, -0.052, 20.141], [6.624, -0.067, 11.943], [7.251, 1.903, 18.921], [5.281, 9.994, 15.501], [3.475, 6.026, 13.98], [7.923, 9.52, 19.364], [2.014, 2.252, 12.394], [7.766, 9.386, 14.198], [0.466, 4.0, 15.65], [8.918, 6.908, 15.045], [0.72, 1.555, 18.234]]}, "run_times": ["melt and quench of 2 cells with the learned potential PET-MAD, 64 runs (157 atoms): 2,016 to 4,639 s each on 4 vCPUs (AMD EPYC, Intel Xeon).", "r²SCAN relaxation, 127 runs (157 atoms): 111 to 1,214 s each on 16 vCPUs (AMD EPYC, Intel Xeon).", "HSE06 single point, 4 runs (157 atoms): 427 to 659 s each on 16 vCPUs (AMD EPYC)."]}